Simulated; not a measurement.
{"formula": "GaNb4S8", "space_group": "F-43m", "property": "relaxed structure and ground state", "method": {"name": "r²SCAN", "program": "ABINIT 10.8.3", "in_general": "The crystal is relaxed with density functional theory in ABINIT, a plane-wave PAW code, using r²SCAN, a meta-GGA functional, with spin. DFT starts from a learned potential's guess (PET-MAD or PET-OMat) where that lies near the starting structure, and from the starting structure too where the guess goes far. A few collinear magnetic orders are tried wherever a moment survives, and the relaxation keeps the starting symmetry unless such an order lowers it. All this is at 0 K, for perfectly ordered crystals, without zero-point energy, spin–orbit coupling, a Hubbard U or long-range dispersion forces. ABINIT's PAW files are the JTH set, which was made with PBE."}, "values": {"volume_Å3_per_atom": 19.41, "density_g_per_cm3": 4.59, "formation_energy_eV_per_atom": -1.204, "band_gap_eV": 0.0, "magnetic_order": "none"}, "structure": {"cell": {"a": 10.03}, "sites": [["Ga", "4a", 0, 0, 0], ["Nb", "16e", 0.3948, 0.3948, 0.3948], ["S", "16e", 0.1324, 0.1324, 0.1324], ["S", "16e", 0.6318, 0.6318, 0.6318]], "relaxed_in": "r²SCAN", "starting_structure": "a measured one from the Crystallography Open Database", "before_relaxation": {"space_group": "F-43m", "cell": {"a": 9.985}, "sites": [["Ga", "4a", 0, 0, 0], ["Nb", "16e", 0.3946, 0.3946, 0.3946], ["S", "16e", 0.1329, 0.1329, 0.1329], ["S", "16e", 0.6328, 0.6328, 0.6328]]}}, "measured": ["Measured at 293 K: a = 9.985 Å (Pocha et al., Journal of the American Chemical Society, 2005; COD 4100183). The relaxed volume is 1.4% larger. In the measured cell, the relaxed fractional coordinates put every atom within 0.02 Å of its measured place."], "notes_on_the_results": {"notes": ["Relaxed GaNb₄S₈: space group F-43m, 13 atoms in the primitive cell, 19.41 Å³ per atom, 4.59 g/cm³", "Neighbours: Ga has 4 S at 2.30 Å [GaS₄ tetrahedron]. Nb has 6 S (3 at 2.41 and 3 at 2.66 Å) and 3 Nb at 2.98 Å [NbS₆ octahedron, uneven bonds, angles 78 to 102°]. S1 has 1 Ga at 2.30 Å and 3 Nb at 2.66 Å. S2 has 3 Nb at 2.41 Å.", "Formation energy: −1.204 eV per atom, from α-Ga (space group Cmce), bcc Nb (space group Im-3m) and orthorhombic S₈ (space group Fddd).", "Magnetism: no moments. No lower state came from starting with parallel spins.", "Band gap (r²SCAN): none, so it is a metal. The density of states at the Fermi level, averaged over about 0.1 eV, is 0.50 per eV per atom."]}, "run_times": {"this_calculation": ["ABINIT, r²SCAN single point, 4 runs (13 atoms): from 2.1 min (3×3×3 k-mesh, spin-polarised, light settings) to 5.3 min (5×5×5 k-mesh, spin-polarised, light settings) on 16 vCPUs (Intel Xeon), summing to 13 min.", "The learned potential PET-OMat, finite-difference Hessian to precondition DFT's relaxation (13 atoms): 9 s on 4 vCPUs (Intel Xeon).", "ABINIT, r²SCAN relaxation (13 atoms, 5×5×5 k-mesh, 2 steps): 4.0 min on 16 vCPUs (Intel Xeon).", "ABINIT, r²SCAN single point with band energies (13 atoms, 6×6×6 k-mesh, bands at 32 k-points): 4.5 min on 16 vCPUs (Intel Xeon).", "Together these used 5.8 vCPU-hours."]}}